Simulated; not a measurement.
{"formula": "HfGeAs", "space_group": "P4/nmm", "property": "Bader charges", "method": {"name": "r²SCAN, with Bader's analysis of the density", "program": "our DFT code", "known_error": "In our tests on over 100 crystals, our DFT code's and VASP's mean charges of an element differed by 0.01 e in the median, and by about 0.3 e at most, in perchlorates, where our DFT code's match a calculation with all the electrons."}, "notes": ["A Bader charge is not an oxidation state: in a salt it's usually smaller, and in an alloy it also counts how the atoms share the space.", "Our own script averages the atoms' charges, and gives any maximum of the density on a bond between two like atoms of a non-metal or metalloid to those atoms.", "Electrons between the atoms, as in an electride, count as an atom's unless the density has a maximum there.", "The values leave out spin–orbit coupling."], "values": {"mean_charges_e": {"Hf": 1.69, "Ge": -0.57, "As": -1.11}, "mean_basin_volumes_Å3": {"Hf": 13.6, "Ge": 18.9, "As": 22.9}}, "structure": {"origin_choice": 2, "cell": {"a": 3.657, "c": 8.279}, "sites": [["Hf", "2c", 0.25, 0.25, 0.2701], ["Ge", "2a", 0.75, 0.25, 0], ["As", "2c", 0.25, 0.25, 0.6172]], "relaxed_in": "r²SCAN", "starting_structure": "a calculated one from the Alexandria database"}, "ground_state": {"method": "r²SCAN", "program": "our DFT code", "energy_above_hull_meV_per_atom": 54, "magnetic_order": "none"}, "run_times": {"this_property": ["Our DFT code, r²SCAN single point with Bader charges (6 atoms, 768 k-points): 20 s on 4 vCPUs (Intel Xeon)."]}}